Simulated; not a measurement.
{"formula": "Ag2FeTeO6", "space_group": "P2_1/c", "property": "Bader charges", "method": {"name": "r²SCAN+U (U = 2.5 eV on Fe), with Bader's analysis of the density", "program": "our DFT code", "known_error": "In our tests on over 100 crystals, our DFT code's and VASP's mean charges of an element differed by 0.01 e in the median, and by about 0.3 e at most, in perchlorates, where our DFT code's match a calculation with all the electrons."}, "notes": ["Sites are numbered by element in the order of the structure's list, and are given only where an element's atoms differ by 0.05 e or more.", "A Bader charge is not an oxidation state: in a salt it's usually smaller, and in an alloy it also counts how the atoms share the space.", "Our own script averages the atoms' charges, and gives any maximum of the density on a bond between two like atoms of a non-metal or metalloid to those atoms.", "Electrons between the atoms, as in an electride, count as an atom's unless the density has a maximum there.", "The values leave out spin–orbit coupling.", "The remaining notes are on the crystal's structure and ground state.", "r²SCAN+U can choose the wrong magnetic order, or give one to a crystal that really has none."], "caution": "The crystal's structure or ground state is in some doubt; see the notes after the results.", "structure": {"cell": {"a": 5.475, "b": 5.462, "c": 9.401, "beta": 125.55}, "sites": [["Ag", "4e", 0.2514, 0.0075, 0.7496], ["Fe", "2a", 0, 0, 0], ["Te", "2d", 0.5, 0, 0.5], ["O", "4e", 0.1696, 0.1728, 0.4801], ["O", "4e", 0.2972, 0.0148, 0.253], ["O", "4e", 0.3086, 0.6889, 0.4801]], "relaxed_in": "r²SCAN+U (U = 2.5 eV on Fe)", "starting_structure": "a calculated one from the Alexandria database"}, "values": {"mean_charges_e": {"Ag": 0.88, "Fe": 2.0, "Te": 3.43, "O": -1.2}, "charges_of_unlike_sites_e": {"O1": -1.17, "O2": -1.24, "O3": -1.17}, "mean_basin_volumes_Å3": {"Ag": 15.2, "Fe": 7.6, "Te": 8.3, "O": 11.3}}, "ground_state": {"method": "r²SCAN+U", "program": "our DFT code", "energy_above_hull_meV_per_atom": 77, "magnetic_order": "ferrimagnetic"}, "notes_on_the_results": {"notes": ["The remaining notes are on the crystal's structure and ground state.", "In its magnetic order, a distortion strains the crystal by up to 0.2% and shifts atoms by up to 0.03 Å, which is averaged out in the structure that is given.", "The crystal comes out as a metal with its U, which suits insulators: a U favours moments, and an order of charges or orbitals that would open a gap can be missed."]}, "run_times": {"this_property": ["Our DFT code, r²SCAN+U single point with Bader charges (20 atoms, 392 k-points, spin-polarised): 2.1 min on 16 vCPUs (AMD EPYC)."]}}